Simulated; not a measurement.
{"formula": "TiBr4", "space_group": "Pa-3", "property": "relaxed structure and ground state", "method": {"name": "PBEsol", "program": "VASP 6.6.1", "in_general": "The crystal is relaxed with density functional theory in VASP, a plane-wave PAW code, using PBEsol, a GGA functional, with spin. DFT starts from a learned potential's guess (PET-MAD or PET-OMat) where that lies near the starting structure, and from the starting structure too where the guess goes far. A few collinear magnetic orders are tried wherever a moment survives, and the relaxation keeps the starting symmetry unless such an order lowers it. All this is at 0 K, for perfectly ordered crystals, without zero-point energy, spin–orbit coupling, a Hubbard U or long-range dispersion forces. VASP gives the energies, forces and stresses, and our own optimiser moves the atoms and the cell, with the stress corrected for the finite cutoff."}, "structure": {"cell": {"a": 11.386}, "sites": [["Ti", "8c", 0.1304, 0.1304, 0.1304], ["Br", "8c", 0.2477, 0.2477, 0.2477], ["Br", "24d", 0.0101, 0.2475, 0.0159]], "relaxed_in": "PBEsol", "starting_structure": "a measured one from the Crystallography Open Database", "before_relaxation": {"space_group": "Pa-3", "cell": {"a": 11.258}, "sites": [["Ti", "8c", 0.1311, 0.1311, 0.1311], ["Br", "8c", 0.248, 0.248, 0.248], ["Br", "24d", 0.0094, 0.2482, 0.0165]]}}, "values": {"volume_Å3_per_atom": 36.9, "density_g_per_cm3": 3.31, "formation_energy_eV_per_atom": -1.156, "band_gap_eV": 2.75, "least_direct_gap_eV": 2.75, "magnetic_order": "none"}, "measured": ["Measured at an unlisted temperature: a = 11.258 Å (Zhurnal Neorganicheskoi Khimii 35, 882, 1990; COD 1535632). The relaxed volume is 3.5% larger. In the measured cell, the relaxed fractional coordinates put every atom within 0.02 Å of its measured place."], "notes_on_the_results": {"notes": ["Relaxed TiBr₄: space group Pa-3, 40 atoms in the primitive cell, 36.90 Å³ per atom, 3.31 g/cm³", "Neighbours: Ti has 4 Br at 2.31 Å [TiBr₄ tetrahedron]. Br1 has 1 Ti at 2.31 Å. Br2 has 1 Ti at 2.31 Å.", "The strongest bonds, judged by their lengths, form separate TiBr₄ groups, and the shortest contact between those is Br–Br at 4.02 Å.", "Formation energy: −1.156 eV per atom, from ω-Ti (space group P6/mmm; PBEsol puts this form 14 meV per atom lower than hcp Ti) and solid Br₂ (space group Cmce).", "Magnetism: no moments survive from a start with parallel spins.", "Band gap (PBEsol): 2.75 eV, direct, at Γ."]}, "run_times": {"this_calculation": ["The learned potential PET-MAD, first guess at the structure, which DFT may not use (40 atoms): 17 s on 4 vCPUs (AMD EPYC).", "VASP, PBEsol single point (40 atoms, 4 k-points, spin-polarised, light settings): 6.2 min on 32 vCPUs (AMD EPYC).", "The learned potential PET-OMat, finite-difference Hessian to precondition DFT's relaxation, 2 runs (40 atoms): 10 to 12 s each on 4 vCPUs (AMD EPYC).", "VASP, PBEsol relaxation, 2 runs (40 atoms): 10 min (4 k-points, 4 steps) and 11 min (3×3×3 k-mesh, 3 steps) on 32 vCPUs (AMD EPYC).", "VASP, PBEsol single point with band energies (40 atoms, 2×2×2 k-mesh, bands at 20 k-points): 13 min on 32 vCPUs (Intel Xeon).", "Together these used 21 vCPU-hours."]}}